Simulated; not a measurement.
{"subject": "A step of wet etching: the Si–Ge bond of Si(GeH₃)(OH)₂–GeH₃, attacked in water by HF with H₃O⁺, with 3 further water molecules", "context": "The cluster is a free molecule that stands for one site of SiGe, with no lattice to hold it. The etchant is met in acidified HF. Clusters and etchants are crossed systematically, so this needn't be a workable etch, and one step's rate isn't a film's etch rate.", "cluster_smiles": "O[Si:1](O)([GeH3])[GeH3:2]", "etchant_smiles": "[FH:3].[OH3+]", "numbered_atoms": "1 is the centre, 2 leaves it, and 3 or an atom like it attacks. Protons on N, O, S and halogens are free to move, so the names are of the starting forms.", "total_charge": 1, "method": {"search": "A learned potential (OrbMol-v2), with a correction for the solvent that we fitted to DFT, searched at random for the complexes, intermediates and saddles, with protons passing directly or by way of the other molecules. It kept only paths on which the named etchant breaks the named bond, though a water may bind the centre too, and which leave the cluster's other bonds whole. So an attack by another of the molecules, on another bond or on a capping group may be faster. Most of that search ran on a quicker network that we taught to copy the potential, which then refined the lowest. All structures are closed shells, so no path by way of radicals, or of the solid's own electrons and holes, was searched.", "structures_and_vibrations": "B3LYP-D4 in PySCF, in a C-PCM continuum of water with SMD's radii (but at least 2 Å for metals), then converged the lowest candidates, followed each saddle downhill to both its ends by relaxations in short steps, and gave the vibrations, by differences of its forces. Its basis is def2-SVP on H to F, and def2-TZVP on heavier atoms without the main groups' f functions, with diffuse functions on N, chalcogens and halogens. Every structure, vibration and energy here is from DFT or beyond. ", "energies": "Final energies are single points by PySCF, in the def2-TZVPD basis with density fitting, in SMD's continuum of water at 25 °C, with SMD18's radii for Br and I and at least 2 Å for each metal. Elements past Kr have def2's scalar-relativistic core potentials, and there is no other relativity, no spin–orbit coupling and no counterpoise correction. The second continuum is C-PCM, with 1.2 times the van der Waals radii (1.32 Å for H, and at least 2.4 Å for metals) and no surface tensions. The values in a vacuum are on the same structures. There most ions with two or more negative charges don't bind their last electrons, which only the basis holds in. CCSD(T) is a composite estimate of its basis limit in a vacuum, with ωB97M-V's solvation energy added: Hartree–Fock in quadruple zeta, MP2's correlation extrapolated from triple and quadruple zeta (both by PySCF), and Psi4's DLPNO-CCSD(T) less its local MP2 in triple zeta, with its normal cut-offs, but for a tight one on pairs and looser ones on triples. The bases are jun-cc-pV(n+d)Z for H, B to F and Al to Cl, cc-pwCVnZ for the d block, and aug-cc-pwCVnZ less its highest diffuse shell for the heavier p block, with core potentials from Cu on. The d block's outer cores and the heavier p block's d shells are correlated, and other cores are frozen. On 14 small reactions of ours, the local approximation was 0.014 eV (0.6% of their mean size) from canonical CCSD(T) on average, and at most 0.04 eV (3%), and bound every complex a little too weakly.", "charges_and_bond_orders": "Charges, Wiberg's bond orders (both in intrinsic atomic orbitals) and frontier levels are ωB97M-V's in SMD. Atoms are numbered by their lines in that point's own structure, and angles are in degrees.", "free_energies": "A free energy adds to each method's energy the zero-point and thermal terms of a rigid rotor and harmonic oscillator, with Grimme's free-rotor entropy for soft modes, at 1 mol/L. Each state is the lowest arrangement that was found for it, with no symmetry number or entropy of conformers, so values are for one bond. Changes of conformer and of hydrogen bonds, the moves of protons away from an intermediate's centre or within the reactants' and products' complexes, and a metal's uptake of water are all taken to be fast.", "barriers_and_rates": "The barrier is the largest rise in free energy along the path, from the separate reactants, their complex, or any intermediate that is reached before that rise's top. B3LYP-D4, with estimated thermal terms, judges which minima off the path are so reached. But where such a minimum seemed deep enough to raise the barrier, and its way in lay within about 30 kJ/mol of that top, ωB97M-V at 25 °C settles it for all methods. Every method's barrier is along the path that is lowest by ωB97M-V, which needn't be its own lowest. Rates are Eyring's, with no tunnelling or recrossing. The continuum is that of pure water at 25 °C at every temperature, which is a rough stand-in for a hot or concentrated bath, and its own entropy is counted in the energy. Bringing molecules together costs a gas's entropy here, so a barrier from the separate reactants probably grows too fast with temperature, by roughly 15 kJ/mol in 100 K, and these rates give no reliable activation energy."}, "known_errors": "These calculations missed their check against measurements, in every method. On 31 measured rates of molecules in water, ωB97M-V's barriers are 13 kJ/mol (17%) off on average, which is over a hundredfold in rate. It orders 49 of 53 clearly different pairs of molecules' rates rightly, but its differences are about as far off as the measured ones are large. Against 19 etch rates of Si, Ge and their compounds, each taken as one site's barrier, it's 27 kJ/mol (30%) off, and orders only 16 of 21 clear pairs rightly, so it doesn't predict selectivities. Its 22 activation energies are 30 kJ/mol (51%) too low on average. No molecule tested an oxidation, fluoride's attack on Si, or any bond of Si or Ge but Si–O, and nothing tested HfO₂, ZrO₂, a low-k film or any III–V compound but AlN. For bonds of Ge, ωB97M-V rightly makes SiGe slower than Si in TMAH, but with a barrier 40 kJ/mol (46%) too high. That of Ge in H₂O₂ is 57 (83%) too high, which wrongly makes it slower than Si there, though it really etches far faster. In our own tests, three new searches in place of the one, with an earlier and less thorough way of following them up, moved 102 barriers by 4 kJ/mol (6%) on average, 13 of them by over 10, and by at most 26. Converging and vibrating the structures again in a triple-zeta basis on every atom moved 21 smaller cases' barriers by 1.2 kJ/mol (1.4%) on average, and by at most 4. The forces leave out the grid's response. Adding it, on a finer grid, moved 34 structures' free energies by 0.3 kJ/mol on average (0.4% of a typical barrier), and by at most 3.", "separate_reactants": {"about": "The zero of every level is the cluster alone at 1 mol/L, and the etchant together with its waters at 1 mol/L, each in the continuum. That leaves out the coming together of HF and H₃O⁺ from a dilute bath, whose free energy is +21 kJ/mol by ωB97M-V at 1 mol/L, from three waters round each.", "cluster": {"centre": "Si2", "centre's_charge": 1.14, "centre's_neighbours": [{"atoms": "Si2–Ge5", "group": "GeH₃, which leaves", "length_ang": 2.399, "bond_order": 0.91, "charge": 0.15}, {"atoms": "Si2–O1", "group": "OH", "length_ang": 1.664, "bond_order": 0.75, "charge": -0.91, "hydrogen_bonds_accepted": 0, "angle_from_the_leaving_atom": 110}, {"atoms": "Si2–O3", "group": "OH", "length_ang": 1.664, "bond_order": 0.75, "charge": -0.91, "hydrogen_bonds_accepted": 0, "angle_from_the_leaving_atom": 110}, {"atoms": "Si2–Ge4", "group": "GeH₃", "length_ang": 2.386, "bond_order": 0.94, "charge": 0.19, "angle_from_the_leaving_atom": 115}], "highest_filled_eV": -9.09, "lowest_empty_eV": 0.843}, "etchant_with_its_waters": {"molecules": "HF + H₃O⁺ + 3 H₂O", "highest_filled_eV": -12.274, "imaginary_modes_counted_as_real_per_cm": ["30i"]}}, "mechanism": "associative: the centre takes a new group, and the bond breaks afterwards", "lowest_path_found": [{"point": "the reactants' complex", "molecules": "Ge₂SiH₈O₂ + HF + H₃O⁺ + 3 H₂O", "free_energy_at_25_C_kJ_per_mol": {"ωB97M-V": 17.6, "PBE0-D3(BJ)": 11.0, "r²SCAN-D4": 14.3, "LC-ωPBE-D3(BJ)": 17.3, "ωB97M-V in C-PCM": 19.7}, "energy_without_thermal_terms_by_ωB97M-V_kJ_per_mol": -44.8, "centre": "Si2", "centre's_charge": 1.13, "centre's_neighbours": [{"atoms": "Si2–Ge5", "group": "GeH₃, which leaves", "length_ang": 2.398, "bond_order": 0.92, "charge": 0.18}, {"atoms": "Si2–O1", "group": "OH", "length_ang": 1.684, "bond_order": 0.67, "charge": -0.86, "hydrogen_bonds_accepted": 1, "angle_from_the_leaving_atom": 109}, {"atoms": "Si2–O3", "group": "OH", "length_ang": 1.657, "bond_order": 0.77, "charge": -0.87, "hydrogen_bonds_accepted": 1, "angle_from_the_leaving_atom": 110}, {"atoms": "Si2–Ge4", "group": "GeH₃", "length_ang": 2.393, "bond_order": 0.93, "charge": 0.19, "angle_from_the_leaving_atom": 117}], "imaginary_modes_counted_as_real_per_cm": ["4i"]}, {"point": "saddle 1", "what": "Between the two ends of its descents, Si2–F6 forms and H28 moves from F6 to O10.", "unstable_mode_per_cm": "148i", "that_mode_mostly_changes": ["Si2–F6", "F6–H28"], "free_energy_at_25_C_kJ_per_mol": {"ωB97M-V": 65.6, "PBE0-D3(BJ)": 68.5, "r²SCAN-D4": 62.9, "LC-ωPBE-D3(BJ)": 70.8, "ωB97M-V in C-PCM": 73.1}, "energy_without_thermal_terms_by_ωB97M-V_kJ_per_mol": -5.4, "centre": "Si2", "centre's_charge": 1.17, "centre's_neighbours": [{"atoms": "Si2–Ge5", "group": "GeH₃, which leaves", "length_ang": 2.43, "bond_order": 0.85, "charge": 0.1}, {"atoms": "Si2–O1", "group": "OH", "length_ang": 1.686, "bond_order": 0.71, "charge": -0.86, "hydrogen_bonds_accepted": 1, "angle_from_the_leaving_atom": 95}, {"atoms": "Si2–O3", "group": "OH", "length_ang": 1.705, "bond_order": 0.67, "charge": -0.83, "hydrogen_bonds_accepted": 1, "angle_from_the_leaving_atom": 95}, {"atoms": "Si2–Ge4", "group": "GeH₃", "length_ang": 2.395, "bond_order": 0.91, "charge": 0.19, "angle_from_the_leaving_atom": 104}, {"atoms": "Si2–F6", "group": "F", "length_ang": 2.098, "bond_order": 0.23, "charge": -0.63, "hydrogen_bonds_accepted": 1, "angle_from_the_leaving_atom": 176}], "other_changing_bonds": [{"atoms": "F6–H28", "length_ang": 1.363, "bond_order": 0.24}, {"atoms": "O10–H28", "length_ang": 1.058, "bond_order": 0.59}]}, {"point": "intermediate 1", "what": "an adduct", "molecules": "Ge₂SiH₈O₂F⁻ + 2 H₃O⁺ + 2 H₂O", "free_energy_at_25_C_kJ_per_mol": {"ωB97M-V": 60.4, "PBE0-D3(BJ)": 62.7, "r²SCAN-D4": 55.1, "LC-ωPBE-D3(BJ)": 72.9, "ωB97M-V in C-PCM": 76.1}, "energy_without_thermal_terms_by_ωB97M-V_kJ_per_mol": -21.9, "centre": "Si2", "centre's_charge": 1.3, "centre's_neighbours": [{"atoms": "Si2–Ge5", "group": "GeH₃, which leaves", "length_ang": 2.523, "bond_order": 0.75, "charge": -0.02}, {"atoms": "Si2–O1", "group": "OH", "length_ang": 1.718, "bond_order": 0.65, "charge": -0.83, "hydrogen_bonds_accepted": 1, "angle_from_the_leaving_atom": 93}, {"atoms": "Si2–O3", "group": "OH", "length_ang": 1.718, "bond_order": 0.65, "charge": -0.83, "hydrogen_bonds_accepted": 1, "angle_from_the_leaving_atom": 93}, {"atoms": "Si2–Ge4", "group": "GeH₃", "length_ang": 2.421, "bond_order": 0.87, "charge": 0.14, "angle_from_the_leaving_atom": 94}, {"atoms": "Si2–F6", "group": "F", "length_ang": 1.758, "bond_order": 0.42, "charge": -0.62, "hydrogen_bonds_accepted": 1, "angle_from_the_leaving_atom": 180}]}, {"point": "saddle 2", "what": "Between the two ends of its descents, Si2–Ge5 breaks.", "unstable_mode_per_cm": "63i", "that_mode_mostly_changes": ["Si2–Ge5"], "free_energy_at_25_C_kJ_per_mol": {"ωB97M-V": 69.8, "PBE0-D3(BJ)": 78.6, "r²SCAN-D4": 73.5, "LC-ωPBE-D3(BJ)": 97.2, "ωB97M-V in C-PCM": 94.5}, "energy_without_thermal_terms_by_ωB97M-V_kJ_per_mol": -5.5, "centre": "Si2", "centre's_charge": 1.53, "centre's_neighbours": [{"atoms": "Si2–Ge5", "group": "GeH₃, which leaves", "length_ang": 3.304, "bond_order": 0.17, "charge": -0.37}, {"atoms": "Si2–O1", "group": "OH", "length_ang": 1.669, "bond_order": 0.7, "charge": -0.85, "hydrogen_bonds_accepted": 1, "angle_from_the_leaving_atom": 80}, {"atoms": "Si2–O3", "group": "OH", "length_ang": 1.667, "bond_order": 0.71, "charge": -0.84, "hydrogen_bonds_accepted": 1, "angle_from_the_leaving_atom": 76}, {"atoms": "Si2–Ge4", "group": "GeH₃", "length_ang": 2.375, "bond_order": 0.93, "charge": 0.2, "angle_from_the_leaving_atom": 81}, {"atoms": "Si2–F6", "group": "F", "length_ang": 1.64, "bond_order": 0.58, "charge": -0.59, "hydrogen_bonds_accepted": 1, "angle_from_the_leaving_atom": 172}]}, {"point": "intermediate 2", "what": "an intermediate with the bond broken and a new group on the centre", "molecules": "GeSiH₅O₂F + GeH₃⁻ + 2 H₃O⁺ + 2 H₂O", "free_energy_at_25_C_kJ_per_mol": {"ωB97M-V": 58.6, "PBE0-D3(BJ)": 61.8, "r²SCAN-D4": 54.8, "LC-ωPBE-D3(BJ)": 83.0, "ωB97M-V in C-PCM": 83.4}, "energy_without_thermal_terms_by_ωB97M-V_kJ_per_mol": -12.1, "centre": "Si2", "centre's_charge": 1.6, "centre's_neighbours": [{"atoms": "Si2–Ge5", "group": "GeH₃, which leaves", "length_ang": 4.209, "bond_order": 0, "charge": -0.3}, {"atoms": "Si2–O1", "group": "OH", "length_ang": 1.63, "bond_order": 0.79, "charge": -0.88, "hydrogen_bonds_accepted": 1, "angle_from_the_leaving_atom": 42}, {"atoms": "Si2–O3", "group": "OH", "length_ang": 1.661, "bond_order": 0.69, "charge": -0.86, "hydrogen_bonds_accepted": 1, "angle_from_the_leaving_atom": 82}, {"atoms": "Si2–Ge4", "group": "GeH₃", "length_ang": 2.378, "bond_order": 0.92, "charge": 0.18, "angle_from_the_leaving_atom": 154}, {"atoms": "Si2–F6", "group": "F", "length_ang": 1.621, "bond_order": 0.62, "charge": -0.58, "hydrogen_bonds_accepted": 0, "angle_from_the_leaving_atom": 83}]}, {"point": "saddle 3", "what": "Between the two ends of its descents, H11 moves from O1 to Ge5 and H22 moves from O7 to O1.", "unstable_mode_per_cm": "756i", "that_mode_mostly_changes": ["O1–H11", "Ge5–H11"], "free_energy_at_25_C_kJ_per_mol": {"ωB97M-V": 58.5, "PBE0-D3(BJ)": 58.3, "r²SCAN-D4": 47.9, "LC-ωPBE-D3(BJ)": 78.8, "ωB97M-V in C-PCM": 81.7}, "energy_without_thermal_terms_by_ωB97M-V_kJ_per_mol": -6.5, "note": "By ωB97M-V, with the thermal terms, it lies under a neighbouring minimum, and so is no barrier from that side.", "centre": "Si2", "centre's_charge": 1.6, "centre's_neighbours": [{"atoms": "Si2–Ge5", "group": "GeH₃, which leaves", "length_ang": 4.139, "bond_order": 0, "charge": -0.18}, {"atoms": "Si2–O1", "group": "OH", "length_ang": 1.618, "bond_order": 0.83, "charge": -0.91, "hydrogen_bonds_accepted": 1, "angle_from_the_leaving_atom": 41}, {"atoms": "Si2–O3", "group": "OH", "length_ang": 1.666, "bond_order": 0.68, "charge": -0.86, "hydrogen_bonds_accepted": 1, "angle_from_the_leaving_atom": 85}, {"atoms": "Si2–Ge4", "group": "GeH₃", "length_ang": 2.38, "bond_order": 0.92, "charge": 0.17, "angle_from_the_leaving_atom": 155}, {"atoms": "Si2–F6", "group": "F", "length_ang": 1.624, "bond_order": 0.62, "charge": -0.59, "hydrogen_bonds_accepted": 0, "angle_from_the_leaving_atom": 83}], "other_changing_bonds": [{"atoms": "O1–H11", "length_ang": 1.163, "bond_order": 0.46}, {"atoms": "O1–H22", "length_ang": 1.501, "bond_order": 0.2}, {"atoms": "Ge5–H11", "length_ang": 1.935, "bond_order": 0.44}, {"atoms": "O7–H22", "length_ang": 1.04, "bond_order": 0.62}]}, {"point": "the products' complex", "molecules": "GeSiH₅O₂F + GeH₄ + H₃O⁺ + 3 H₂O", "free_energy_at_25_C_kJ_per_mol": {"ωB97M-V": -98.3, "PBE0-D3(BJ)": -80.1, "r²SCAN-D4": -90.2, "LC-ωPBE-D3(BJ)": -87.1, "ωB97M-V in C-PCM": -95.1}, "energy_without_thermal_terms_by_ωB97M-V_kJ_per_mol": -159.9, "centre": "Si2", "centre's_charge": 1.61, "centre's_neighbours": [{"atoms": "Si2–Ge5", "group": "GeH₄, which leaves", "length_ang": 4.317, "bond_order": 0, "charge": 0.38}, {"atoms": "Si2–O1", "group": "OH", "length_ang": 1.631, "bond_order": 0.78, "charge": -0.9, "hydrogen_bonds_accepted": 1}, {"atoms": "Si2–O3", "group": "OH", "length_ang": 1.654, "bond_order": 0.71, "charge": -0.86, "hydrogen_bonds_accepted": 1}, {"atoms": "Si2–Ge4", "group": "GeH₃", "length_ang": 2.381, "bond_order": 0.91, "charge": 0.16}, {"atoms": "Si2–F6", "group": "F", "length_ang": 1.62, "bond_order": 0.62, "charge": -0.58, "hydrogen_bonds_accepted": 0}]}], "barrier": {"at_25_C_kJ_per_mol": {"ωB97M-V": 69.8, "PBE0-D3(BJ)": 78.6, "r²SCAN-D4": 73.5, "LC-ωPBE-D3(BJ)": 97.2, "ωB97M-V in C-PCM": 94.5}, "range_over_the_methods_kJ_per_mol": 27.4, "that_range_as_percent_of_ωB97M-V's_barrier": 39, "by_ωB97M-V_it_runs": "from the separate reactants to saddle 2", "its_parts_by_ωB97M-V_kJ_per_mol": {"energy_in_a_vacuum": 86.6, "the_continuum": -92.0, "zero_point_energy": 19.2, "thermal_enthalpy": -1.6, "minus_T_times_entropy": 57.7}, "the_same_rise_by_the_structures'_B3LYP-D4_kJ_per_mol": 81.4}, "rates": [{"celsius": 25, "barrier_by_ωB97M-V_kJ_per_mol": 69.8, "log10_of_the_rate_per_second_with_1_mol_per_L_of_etchant_with_its_parts_together": {"ωB97M-V": 0.6, "PBE0-D3(BJ)": -1.0, "r²SCAN-D4": -0.1, "LC-ωPBE-D3(BJ)": -4.2, "ωB97M-V in C-PCM": -3.8}}, {"celsius": 80, "barrier_by_ωB97M-V_kJ_per_mol": 80.7, "log10_of_the_rate_per_second_with_1_mol_per_L_of_etchant_with_its_parts_together": {"ωB97M-V": 0.9, "PBE0-D3(BJ)": -0.4, "r²SCAN-D4": 0.4, "LC-ωPBE-D3(BJ)": -3.1, "ωB97M-V in C-PCM": -2.7}}], "net_reaction": {"about": "That bond's reaction with the neutral reagent, between separate molecules in the continuum with no explicit water, each at 1 mol/L but for water, which is pure. Against eight measured equilibria, ωB97M-V's net reactions are 28 kJ/mol (109%) too favourable for the four in which HF replaces a borate's OH, and 6 (47%) off on average for the rest. Against the NBS tables (Wagman et al., J. Phys. Chem. Ref. Data 11, Suppl. 2, 1982), ωB97M-V in SMD hydrates a lone HF 14 kJ/mol (43%) too weakly, and a water 4 kJ/mol (16%) too strongly, which by itself makes the side with HF too high.", "smiles": "F + O[Si](O)([GeH3])[GeH3] >> O[Si](O)(F)[GeH3] + [GeH4]", "free_energy_at_25_C_kJ_per_mol": {"ωB97M-V": -146.1, "PBE0-D3(BJ)": -128.3, "r²SCAN-D4": -145.7, "LC-ωPBE-D3(BJ)": -135.7, "CCSD(T)": -141.7, "ωB97M-V in C-PCM": -146.4}, "energy_without_thermal_terms_by_ωB97M-V_kJ_per_mol": -138.9}, "other_saddles_or_held_points": {"about": "These are the structures' own B3LYP-D4 energies, with no thermal terms, above the reactants' complex. None is on the paths above.", "list": [{"between": ["the reactants' complex", "an adduct"], "is_a_saddle": true, "energy_kJ_per_mol": 53.8, "changing_bonds_ang": ["Si–F 2.20", "O–H 1.40", "F–H 1.27", "O–H 1.07", "O–H 1.54", "O–H 1.10", "O–H 1.03"]}, {"between": ["intermediate 2", "an adduct"], "is_a_saddle": true, "energy_kJ_per_mol": 82.8, "changing_bonds_ang": ["O–H 1.44", "Si–Ge 3.20", "O–H 1.06"]}, {"between": ["an intermediate with the bond broken and a new group on the centre", "a side reaction's product"], "is_a_saddle": true, "energy_kJ_per_mol": 88.8, "changing_bonds_ang": ["Si–Ge 3.51"]}, {"between": ["the products' complex", "an adduct"], "is_a_saddle": true, "energy_kJ_per_mol": 99.0, "changing_bonds_ang": ["Si–Ge 3.25"]}]}, "starts_in_the_search": 9067, "series": ["Si–GeH₃, with OH or GeH₃ on the centre, in which what changes is the number of GeH₃ groups on the centre", "Si(GeH₃)–GeH₃, with H or OH on the centre, in which what changes is the number of OH groups on the centre", "Si(GeH₃)–GeH₃, with OH or F on the centre, in which what changes is the number of F groups on the centre", "M(OH)₂ with two M′H₃ groups, one of which leaves, in which what changes is the elements M and M′", "Si(GeH₃)(OH)₂–GeH₃ with each etchant"], "structures_ang": {"the separate cluster": ["O -1.335 -1.035 1.150", "Si -0.541 0.064 0.185", "O -1.574 1.255 -0.349", "Ge 1.015 1.164 1.622", "Ge 0.428 -1.064 -1.697", "H -1.884 -1.717 0.731", "H -2.167 1.060 -1.092", "H 0.290 1.842 2.804", "H 2.030 0.153 2.190", "H 1.793 2.245 0.845", "H 1.190 -0.071 -2.600", "H 1.421 -2.152 -1.238", "H -0.665 -1.744 -2.552"], "the reactants' complex": ["O -0.327 1.114 -1.247", "Si 0.494 -0.357 -1.288", "O 0.616 -0.791 0.307", "Ge 2.738 -0.020 -2.049", "Ge -0.828 -1.961 -2.484", "F 0.999 2.579 2.360", "O -1.642 -1.814 1.346", "O -2.589 0.637 2.123", "O -1.119 2.296 0.933", "O 2.222 0.594 1.927", "H -0.551 1.569 -2.075", "H 1.638 0.028 1.347", "H 2.749 0.707 -3.409", "H 3.511 0.837 -1.024", "H 3.463 -1.370 -2.209", "H -2.153 -2.212 -1.730", "H -0.075 -3.300 -2.611", "H -1.161 -1.450 -3.900", "H -2.329 -0.279 1.853", "H -1.560 -2.496 2.033", "H -2.121 -2.240 0.614", "H -0.179 -1.198 0.748", "H -3.524 0.730 1.882", "H -1.744 1.610 1.423", "H -0.811 1.864 0.071", "H -0.304 2.440 1.503", "H 3.010 0.789 1.391", "H 1.576 1.695 2.166"], "saddle 1": ["O 0.591 -1.188 0.554", "Si 0.213 -0.797 -1.041", "O -0.559 0.708 -1.254", "Ge 1.516 -1.687 -2.842", "Ge -1.834 -2.105 -1.115", "F 1.912 0.425 -0.893", "O -2.324 1.336 0.466", "O 0.669 2.195 2.630", "O -1.084 0.103 2.293", "O 2.449 1.998 0.867", "H 1.467 -0.891 0.850", "H 0.054 1.456 -1.364", "H 2.862 -2.247 -2.330", "H 1.828 -0.602 -3.897", "H 0.776 -2.838 -3.563", "H -2.895 -1.731 -0.044", "H -1.566 -3.621 -0.921", "H -2.565 -1.990 -2.480", "H 1.688 2.058 1.591", "H 0.155 3.010 2.507", "H -1.946 0.829 1.291", "H -3.184 0.939 0.232", "H -1.657 1.120 -0.300", "H 0.013 1.458 2.594", "H -0.515 -0.518 1.770", "H -1.529 -0.418 2.980", "H 3.263 1.700 1.310", "H 2.206 1.299 0.110"], "intermediate 1": ["O -1.162 0.916 0.429", "Si -0.942 -0.781 0.583", "O 0.270 -1.462 -0.428", "Ge -1.917 -2.035 2.410", "Ge -2.805 -1.317 -1.032", "F 0.357 -0.403 1.705", "O 0.783 2.519 0.062", "O 2.533 1.037 1.310", "O 2.441 -0.240 -0.965", "O 1.573 1.828 -2.364", "H -0.029 1.896 0.235", "H -0.051 -1.868 -1.248", "H -2.182 -1.138 3.646", "H -0.974 -3.167 2.891", "H -3.266 -2.705 2.052", "H -2.985 -2.849 -1.259", "H -2.737 -0.732 -2.480", "H -4.202 -0.858 -0.512", "H -1.886 1.192 -0.153", "H 2.681 0.226 -0.102", "H 1.046 2.373 -0.899", "H 1.536 2.126 0.607", "H 3.232 1.213 1.960", "H 1.850 0.468 1.736", "H 2.169 0.495 -1.597", "H 1.577 -0.773 -0.752", "H 2.220 2.389 -2.825", "H 0.869 1.647 -3.009"], "saddle 2": ["O -1.003 0.900 0.857", "Si -0.633 -0.696 1.174", "O 0.189 -1.440 -0.070", "Ge -2.191 -2.006 2.397", "Ge -2.937 -1.096 -1.160", "F 0.647 -0.435 2.165", "O 0.891 2.510 0.080", "O 2.835 1.103 1.133", "O 2.349 -0.321 -1.012", "O 1.353 1.693 -2.378", "H 0.103 1.943 0.387", "H -0.370 -1.775 -0.800", "H -3.457 -1.171 2.646", "H -1.590 -2.442 3.753", "H -2.544 -3.258 1.577", "H -1.930 -2.074 -1.947", "H -3.344 -0.246 -2.445", "H -4.178 -2.089 -1.204", "H -1.795 0.972 0.288", "H 2.693 0.181 -0.204", "H 1.019 2.309 -0.902", "H 1.697 2.110 0.542", "H 2.437 0.609 1.872", "H 3.697 1.431 1.440", "H 2.007 0.392 -1.643", "H 1.528 -0.823 -0.683", "H 1.956 2.214 -2.934", "H 0.574 1.504 -2.929"], "intermediate 2": ["O -1.334 -0.636 0.481", "Si -0.548 -2.018 0.120", "O 0.513 -1.642 -1.102", "Ge 0.469 -3.013 2.024", "Ge -2.929 0.839 -1.853", "F -1.605 -3.058 -0.534", "O -0.181 1.500 1.394", "O 1.853 0.605 -1.065", "O 2.312 0.675 1.521", "O 0.104 2.535 -0.996", "H -1.921 -0.186 -0.270", "H 1.017 -2.347 -1.543", "H 1.222 -4.284 1.594", "H 1.464 -2.023 2.656", "H -0.614 -3.374 3.055", "H -3.174 0.198 -3.287", "H -4.317 1.608 -1.758", "H -2.108 2.105 -2.410", "H 3.015 1.231 1.896", "H 0.772 1.229 1.591", "H -0.711 2.398 -1.532", "H -0.661 0.640 1.127", "H -0.129 2.035 0.536", "H 1.332 -0.259 -1.157", "H 2.408 -0.202 1.933", "H 2.162 0.628 -0.102", "H 0.399 3.445 -1.163", "H 1.192 1.371 -1.156"], "saddle 3": ["O -1.317 -0.592 0.433", "Si -0.541 -1.973 0.101", "O 0.554 -1.629 -1.106", "Ge 0.460 -3.013 1.993", "Ge -2.926 0.825 -1.800", "F -1.592 -3.015 -0.568", "O -0.219 1.500 1.357", "O 1.892 0.609 -1.036", "O 2.280 0.669 1.559", "O 0.147 2.547 -1.040", "H -1.963 -0.095 -0.396", "H 1.078 -2.347 -1.499", "H 1.173 -4.308 1.562", "H 1.495 -2.065 2.626", "H -0.617 -3.347 3.040", "H -3.283 0.089 -3.151", "H -4.295 1.572 -1.554", "H -2.134 2.053 -2.440", "H 2.979 1.212 1.961", "H 0.726 1.237 1.585", "H -0.656 2.408 -1.587", "H -0.684 0.623 1.047", "H -0.138 2.049 0.516", "H 1.372 -0.256 -1.141", "H 2.351 -0.212 1.966", "H 2.173 0.633 -0.064", "H 0.449 3.454 -1.214", "H 1.235 1.375 -1.149"], "the products' complex": ["O 0.158 1.729 -0.958", "Si -1.365 1.365 -0.502", "O -1.543 -0.262 -0.735", "Ge -2.006 2.112 1.666", "Ge -0.665 -1.950 2.172", "F -2.281 2.100 -1.619", "O 0.403 -1.610 -1.955", "O 2.168 0.882 0.600", "O 2.311 -1.720 -0.303", "O 1.104 0.460 -3.286", "H 0.917 1.459 -0.369", "H -2.324 -0.732 -0.401", "H -2.212 3.636 1.631", "H -0.892 1.766 2.666", "H -3.314 1.424 2.091", "H -2.113 -1.431 2.174", "H -0.392 -2.703 3.488", "H 0.303 -0.765 2.051", "H 0.587 0.653 -4.084", "H 1.913 0.914 1.537", "H 0.695 -0.854 -2.591", "H -0.379 -1.225 -1.463", "H 1.175 -1.707 -1.258", "H 2.983 1.407 0.538", "H 2.122 -2.321 0.436", "H -0.462 -2.909 0.987", "H 0.788 1.096 -2.605", "H 2.323 -0.814 0.091"]}, "run_times": ["search by a learned potential (OrbMol-v2) plus a model of solvation (28 atoms): 694 s on 32 vCPUs (Intel Xeon).", "convergence of saddles, with the descents to their ends, by B3LYP-D4 in C-PCM water, in PySCF, 9 runs (28 atoms): 573 to 1,734 s each on 8 vCPUs (AMD EPYC, Intel Xeon).", "relaxation of the lowest candidates by B3LYP-D4 in C-PCM water, in PySCF, 5 runs (28 atoms): 89 to 973 s each on 8 vCPUs (AMD EPYC, Intel Xeon).", "vibrations by B3LYP-D4 in C-PCM water, in PySCF, 7 runs (28 atoms): 521 to 776 s each on 32 vCPUs (AMD EPYC, Intel Xeon).", "search by a learned potential (OrbMol-v2) plus a model of solvation, 2 runs (13 to 15 atoms): 92 to 392 s each on 16 vCPUs (AMD EPYC, Intel Xeon).", "relaxation of the lowest candidates by B3LYP-D4 in C-PCM water, in PySCF, 5 runs (2 to 15 atoms): 12 to 197 s each on 4 vCPUs (AMD EPYC, Intel Xeon).", "vibrations by B3LYP-D4 in C-PCM water, in PySCF (13 atoms): 135 s on 16 vCPUs (AMD EPYC).", "vibrations by B3LYP-D4 in C-PCM water, in PySCF, 4 runs (2 to 15 atoms): 7 to 311 s each on 4 vCPUs (AMD EPYC, Intel Xeon).", "search by a learned potential (OrbMol-v2) plus a model of solvation, 3 runs (2 to 10 atoms): 11 to 236 s each on 4 vCPUs (AMD EPYC).", "def2-TZVPD single points in PySCF, in four functionals in SMD water, and in ωB97M-V also in C-PCM and a vacuum, 12 runs (2 to 28 atoms): 11 to 1,265 s each on 4 vCPUs (AMD EPYC, Intel Xeon)."]}